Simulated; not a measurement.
{"formula": "Cu4Zn2Ga3", "space_group": "C2/m", "property": "orbital make-up of the electronic states", "method": {"name": "r²SCAN, with Löwdin's projections of the states", "program": "our DFT code", "known_error": "In our tests on 61 crystals, our DFT code and VASP agreed within 0.05 eV on a centre and 1 point on a share nine times in ten, but another choice of orbitals often changes a share by 10 to 60% of itself, and typically moves a centre by 0.1 eV, or by 0.3 for an early metal's d and 0.7 for a metal's p."}, "notes": ["Our DFT code projects the states on free atoms' orbitals, made orthogonal by Löwdin's method, and our own script averages over energy, so counts and shares are approximate.", "A shell's centre is the mean energy of the middle 80% of its filled states, over all its element's atoms, and its marks are the means around their 10% and 90% points. Its count includes its share of the bonds, so a formally empty shell has one too.", "In our tests against measurement (in arXiv:1505.05245 and arXiv:2007.11150), r²SCAN put the d states of Zn and Cd 1.6 to 3.2 eV too high.", "Energies are from the Fermi level, and states are counted down to −12 eV, or −17 for Zn 3d, Ga 4s and Ga 4p. A shell may have gaps between its marks, so its centre is a mean and needn't be a level. Weight in a distant band can pull a mark far out, and the centre too.", "Densities of states are of both spins, and are converged to about 5%, except beside narrow peaks and in dips. Those at the Fermi level are averaged over about 0.1 eV, so beside a steep edge they take in its tail.", "The rest of the states lies in shells that aren't named, such as most elements' outer s, or in no orbital, as between the atoms. Most metals' empty p shells aren't projected on, so their neighbours' counts and shares take in part of that weight."], "values": {"filled_shells": {"Cu 3d": {"electrons_per_atom": 9.7, "centre_eV": -3.51, "lower_mark_eV": -4.6, "upper_mark_eV": -2.5}, "Zn 3d": {"electrons_per_atom": 10.0, "centre_eV": -7.83, "lower_mark_eV": -8.1, "upper_mark_eV": -7.3}, "Ga 4s": {"electrons_per_atom": 1.4, "centre_eV": -6.6, "lower_mark_eV": -9.9, "upper_mark_eV": -1.4}, "Ga 4p": {"electrons_per_atom": 2.7, "centre_eV": -3.82, "lower_mark_eV": -8.1, "upper_mark_eV": -0.7}}, "states_at_the_fermi_level_per_eV_per_atom": 0.27, "mean_states_per_eV_per_atom_in_ranges_from_the_fermi_level": {"−1.5 to 0 eV": 0.32, "−0.3 to 0 eV": 0.28, "0 to 0.3 eV": 0.26, "0 to 1.5 eV": 0.24}, "shares_at_the_fermi_level_percent": {"Ga 4p": 43, "Cu 3d": 14, "Ga 4s": 10, "Zn 3d": 1, "the rest": 32}, "states_at_the_fermi_level_per_eV_per_atom_of_its_element": {"Cu 3d": 0.086, "Zn 3d": 0.01, "Ga 4s": 0.083, "Ga 4p": 0.35}}, "structure": {"cell": {"a": 8.337, "b": 3.979, "c": 7.748, "beta": 90.45}, "sites": [["Cu", "4i", 0.0807, 0, 0.6295], ["Cu", "4i", 0.2786, 0, 0.8894], ["Zn", "4i", 0.4014, 0, 0.1837], ["Ga", "2a", 0, 0, 0], ["Ga", "4i", 0.3658, 0, 0.582]], "relaxed_in": "r²SCAN", "starting_structure": "a calculated one from the Alexandria database"}, "ground_state": {"method": "r²SCAN", "program": "our DFT code", "energy_above_hull_meV_per_atom": 120, "magnetic_order": "none"}, "notes_on_the_results": {"notes": ["Within 1.5 eV of the Fermi level the density of states, per eV and atom and averaged over about 0.1 eV, is highest (0.39) at the lower end of that range. Within 1.5 eV of the Fermi level it is lowest (0.21) at +0.75 eV."]}, "run_times": {"this_property": ["Our DFT code, r²SCAN single point with density of states (9 atoms, 500 k-points, 2,916-point k-mesh for the density of states): 67 s on 16 vCPUs (Intel Xeon)."]}}